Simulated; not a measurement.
{"formula": "Au5As", "space_group": "Amm2", "property": "Mössbauer parameters", "of": {"nucleus": "197Au"}, "method": {"name": "r²SCAN", "program": "our DFT code", "known_error": "Those of linear gold(I) were 11 to 38% too small, and those of square-planar gold(III) up to 1.9 mm/s off, most of all where the measured one is near zero."}, "notes": ["Spin–orbit coupling is left out, which can move the gradients at and beside Au. In our tests it moved some heavy elements' by next to nothing, and Bi's in Bi₂Se₃ by over half.", "Where the asymmetry is near 1, the signs and Vzz's axis say little."], "caution": "Some of these results are doubtful; see the notes after them.", "values": {"sites": {"Au1": {"isomer_shift_mm_per_s": null, "quadrupole_splitting_mm_per_s": -0.22, "Vzz_1e21_V_per_m2": -1.82, "asymmetry": 0.9, "Vzz_axis": "along c"}, "Au2": {"isomer_shift_mm_per_s": null, "quadrupole_splitting_mm_per_s": 1.08, "Vzz_1e21_V_per_m2": 10.0, "asymmetry": 0.29, "Vzz_axis": "along a"}, "Au3": {"isomer_shift_mm_per_s": null, "quadrupole_splitting_mm_per_s": 0.71, "Vzz_1e21_V_per_m2": 6.68, "asymmetry": 0.03, "Vzz_axis": "along a"}, "Au4": {"isomer_shift_mm_per_s": null, "quadrupole_splitting_mm_per_s": 0.28, "Vzz_1e21_V_per_m2": 2.29, "asymmetry": 0.99}, "Au5": {"isomer_shift_mm_per_s": null, "quadrupole_splitting_mm_per_s": 0.47, "Vzz_1e21_V_per_m2": 4.44, "asymmetry": 0.18, "Vzz_axis": "along c"}}}, "structure": {"cell": {"a": 4.877, "b": 2.869, "c": 15.298}, "sites": [["Au", "2a", 0, 0, 0], ["Au", "2a", 0, 0, 0.3345], ["Au", "2a", 0, 0, 0.6675], ["Au", "2b", 0.5, 0, 0.1068], ["Au", "2b", 0.5, 0, 0.4412], ["As", "2b", 0.5, 0, 0.7678]], "relaxed_in": "r²SCAN", "starting_structure": "a calculated one from the Alexandria database"}, "ground_state": {"method": "r²SCAN", "program": "our DFT code", "energy_above_hull_meV_per_atom": 147, "magnetic_order": "none"}, "repeats": [{"of": "a Mössbauer calculation", "report": ["Where the record gives no value, any figure that this repeat has for it isn't a value either.", "Mössbauer parameters of ¹⁹⁷Au, by VASP in r²SCAN, for the crystal at rest and without moments. Every atom is held where it was in our DFT code's calculation of the quadrupole splitting.", "Au1: quadrupole splitting +0.25 mm/s, from Vzz = +2.17 along a and η = 0.67 (a coarser mesh of k-points changes it by 0.03 mm/s).", "Au2: quadrupole splitting +1.14 mm/s, from Vzz = +10.7 along a and η = 0.17.", "Au3: quadrupole splitting +0.66 mm/s, from Vzz = +6.21 along a and η = 0.12.", "Au4: quadrupole splitting −0.30 mm/s, from Vzz = −2.85 along b (towards a neighbouring Au) and η = 0.14.", "Au5: quadrupole splitting +0.50 mm/s, from Vzz = +4.67 along c and η = 0.01.", "The isomer shift isn't repeated, since VASP gives no density at a nucleus.", "Vzz is in 10²¹ V/m², and the splitting is for Q = +547 mb.", "Spin–orbit coupling is left out, which can move the gradients at and beside Au.", "The number of sites follows from the structure, which the repeat holds, so it isn't checked.", "In our repeats of about 150 crystals, VASP's gradients of over 10²¹ V/m² at Os to Hg differed in size from those of our DFT code by a median 19%, and were the larger four times in five."]}], "notes_on_the_results": {"notes": ["The parameters are for atoms at rest. Velocities are for the γ ray of 77.3 keV. The splitting has the sign of eQVzz, for the ground level's tabulated quadrupole moment Q of +547 mb (Stone, IAEA, INDC(NDS)-0833, 2021). A site's number counts its element's sites in the structure's order.", "At Au1 the isomer shift comes out as −0.86 mm/s.", "At Au1, a coarser mesh of k-points changes the quadrupole splitting by 0.03 mm/s.", "At Au2 the isomer shift comes out as −0.45 mm/s.", "At Au3 the isomer shift comes out as −0.62 mm/s.", "At Au4 the isomer shift comes out as −0.78 mm/s.", "At Au4, a coarser mesh of k-points changes the quadrupole splitting by 0.02 mm/s.", "At Au4 the asymmetry is so near 1 that the quadrupole splitting and Vzz have no sign.", "At Au5 the isomer shift comes out as −0.73 mm/s.", "By Löwdin's projections in our DFT code, Au2's d orbitals hold 9.73 electrons, and dxy + dx²−y² − (dxz + dyz)/2 − dz² is +0.02, with z along the axis of Vzz; Au3's d orbitals hold 9.75 electrons, and dxy + dx²−y² − (dxz + dyz)/2 − dz² is +0.03, with z along the axis of Vzz; Au5's d orbitals hold 9.76 electrons, and dxy + dx²−y² − (dxz + dyz)/2 − dz² is +0.01, with z along the axis of Vzz. These counts move charge from anions to cations, so they compare only between sites with like neighbours, and to about 0.03 electron. A positive imbalance makes Vzz more positive, but uneven p orbitals, which aren't counted, often outweigh it.", "The isomer shift is against a source in Pt, from the density at the nucleus by a straight line that is fitted to the measured shifts of 12 sites. It misses those by nearly a fifth of their range, so the shift isn't given as a value."]}, "run_times": {"this_property": ["Our DFT code, r²SCAN single point with electric field gradients (6 atoms, 3,840 k-points): 96 s on 4 vCPUs (Intel Xeon).", "Our DFT code, r²SCAN single point with electric field gradients on a coarser k-mesh as a check (6 atoms, 1,800 k-points): 2.0 min on 4 vCPUs (Intel Xeon).", "Our DFT code, r²SCAN single point (6 atoms, 800 k-points): 1.7 min on 4 vCPUs (Intel Xeon).", "Together these used 21 vCPU-minutes."]}}